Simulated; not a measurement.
{"what": "Modifying a surface, as before an etch: added H, on bare Si(111), with adatoms and rest atoms (2×2)", "coverage": "12 H atoms in the cell, which is 7.8 per nm², or 1 for each (1×1) cell of the unreconstructed face", "series": "The coverage changes, through 2, 4, 6, 8, 12, 16, 18 and 24 in the cell.", "method": "Plane-wave PAW DFT in our DFT code, with a smooth cutoff centred on 570 eV, a Γ-centred 3×3 mesh, a dipole correction, and Gaussian smearing of 0.02 eV, extrapolated to zero. Slabs and gases were relaxed in r²SCAN+rVV10. RPBE, rev-vdW-DF2 and HSE06 are single points on the r²SCAN+rVV10 structures and lattice, and of those only rev-vdW-DF2 has dispersion. The cell keeps the untreated lattice, so a modified layer can be strained. Energies have no zero-point, thermal or spin–orbit terms, and none is a barrier. Each slab's energy had a search for lower electronic states, spin-polarised ones included (a lighter one in HSE06). Each gas is the lowest of a few shapes, in each functional's own lowest spin, which needn't be the measured ground state.", "starting_surface": "H₁₂Si₇₅, over 153.5 Å². The slab was cut from the bulk crystal, with 3 bilayers, adatoms on T4 sites and an H-capped back. The lowest bilayer and its H are held. The (2×2) pattern is a model of the real face's larger 7×7 reconstruction.", "search": "Basin hopping with short anneals, on the learned potentials PET-MAD-XS and PET-MAD-S (1.6), which have no spin, tried 10,314 structures, with the added atoms on the surface, in its bonds and beneath it. From the lowest, 200 more were tried on another learned potential. The lowest structures with other added elements were also tried here, first on a learned potential. The surface's own atoms could move, but none was added or lost. A structure didn't count if a molecule had come off (but for a hydride that hydrogen bonds hold), if two like added atoms had bonded, if one lay among the held atoms, or if it stood over 6 Å above the starting top. DFT calculated 19 of them and relaxed 6, with PET-MAD-S choosing the optimiser's steps. The lowest in this cell needn't be the real surface's form, nor one that it can reach.", "known_errors": "This kind's check against measurements passed for structures, and missed for energies and levels. In r²SCAN+rVV10, 25 bond lengths of adatoms on metals, Si and Ge were off by a mean 1.3% (0.03 Å), and the commonest site was right in all 30 layers, though for I on Ni(100) the lowest structure was a rebuilt one, and not the measured overlayer. It overbound H, O, Cl and I on metals by a mean 12% of the bond to the free atom (0.41 eV in 14 cases, against a mark of 8%), and by 28% in the four with a halogen. On those 14, rev-vdW-DF2 erred by 12% and RPBE by 5%. They take the lowest calculated coverage, which can be below the measured one. In r²SCAN+rVV10, eight changes of a work function, ionisation energy or electron affinity were off by a mean 38% (0.51 eV, against a mark of 25%), and 11 of 12 measured signs were right. The largest error was 87% (2.6 eV), for O on diamond, where the search found a rebuilt layer that the real surface needn't have. No binding energy was checked on a semiconductor. Against nine measured enthalpies of reactions among main-group gases, the bare electronic energies were off by a mean 2% (0.16 eV) in r²SCAN+rVV10, 8% in RPBE, 5% in rev-vdW-DF2 and 2% in HSE06. Against four of tungsten's fluorides, which also lack spin–orbit coupling, r²SCAN+rVV10 overbound by a mean 7% (0.9 eV). Removal energies haven't been checked against measurements, and aren't etch rates. They can jump by several eV between coverages, with how well the hole heals. Of about 1,600 whose remaining atoms another calculation also reached, a fifth were over 10% lower with the rest in its lowest known form. RPBE's removal energies can be far below the others'. In one test each on Si, TiN and HfO₂, relaxing the slabs in RPBE at its own volume raised them by 1, 5 and 19% (up to 0.65 eV), which closed under a fifth of that difference. A second search, twice as hard and from another seed, ended over 0.05 eV a cell above or below the first in 3 of 78 plain overlayers, and in 33 of 76 rebuilt layers. Those 33 differed by a median 3% of the mean reaction energy (0.04 eV), and four by over 10%. On the same structures and one k-point, VASP differed from our DFT code by a mean 0.7% in both 173 reaction energies (0.01 eV) and 100 removal energies (0.03 eV). Lower structures can still have been missed. A rebuilt layer's shift of levels depends on the structure that its search ended in, which all the methods share. In 76 such layers a second search moved it by a mean 22% (0.24 eV) in r²SCAN+rVV10, and by up to 2 eV, with a change of sign. It moved 78 plain overlayers' shifts by a mean 4%, and seven of those by 0.05 to 0.5 eV.", "lowest_structure_in_r²SCAN+rVV10": "Back bonds broken in the cell: 10. Added atoms that lie beneath a neighbour: 0. Atoms other than H, N, O, S and halogens that lie over 1.2 Å from the starting places that they best match: 3 Si (up to 5.4 Å). New bonds among the surface's own atoms: 4 Si–Si.", "reaction_energies_eV (negative is downhill)": [{"reaction": "1/2 H₂(g) → H(surface)", "mean_from_the_starting_surface": {"r²SCAN+rVV10": -0.94, "RPBE": -0.76, "rev-vdW-DF2": -0.83, "HSE06": -0.98}, "methods_on_its_sign": "they agree", "mean_from_8_to_12_in_the_cell": {"r²SCAN+rVV10": -0.93, "RPBE": -0.73, "rev-vdW-DF2": -0.81, "HSE06": -0.95}}, {"reaction": "H(g) → H(surface)", "mean_from_the_starting_surface": {"r²SCAN+rVV10": -3.28, "RPBE": -3.05, "rev-vdW-DF2": -3.25, "HSE06": -3.24}, "methods_on_its_sign": "they agree"}], "taking_off_an_atom": {"about": "The energy to take one atom of the surface into the gas, alone or with ligands from within 5 Å. PET-MAD-S ranked up to 12 unlike atoms that have enough within that reach, mostly with only their own and the nearest others, and DFT relaxed what the easiest of those left behind. That had no further search, so each value is an upper bound on its reaction's energy in this cell. A lone atom was taken from a modified site. Bonds and moves are net changes, since a like atom can drop into the hole. Only these products were tried.", "from_this_surface": [{"leaves_as": "SiH(g)", "its_unpaired_electrons_in_r²SCAN+rVV10": 1, "energy_eV": {"r²SCAN+rVV10": 5.11, "RPBE": 4.45, "rev-vdW-DF2": 4.83, "HSE06": 4.93}, "methods_on_the_sign": "they agree", "bonds_cut": {"Si–Si": 3}, "net_bonds_gained_by_the_rest": {"Si–Si": 1}, "its_ligands": "It had 1 of its 1 ligand already.", "atoms_tried": 7, "largest_move_of_the_rest_Å": 2.05}, {"leaves_as": "SiH₂(g)", "its_unpaired_electrons_in_r²SCAN+rVV10": 0, "energy_eV": {"r²SCAN+rVV10": 4.96, "RPBE": 4.04, "rev-vdW-DF2": 4.37, "HSE06": 4.66}, "methods_on_the_sign": "they agree", "bonds_cut": {"Si–Si": 3, "Si–H": 1}, "net_bonds_gained_by_the_rest": {"Si–Si": 1}, "its_ligands": "It had 1 of its 2 ligands, and took 1 from other atoms.", "atoms_tried": 7, "largest_move_of_the_rest_Å": 2.05}, {"leaves_as": "SiH₄(g)", "its_unpaired_electrons_in_r²SCAN+rVV10": 0, "energy_eV": {"r²SCAN+rVV10": 3.83, "RPBE": 2.92, "rev-vdW-DF2": 3.35, "HSE06": 3.76}, "methods_on_the_sign": "they agree", "bonds_cut": {"Si–Si": 3, "Si–H": 3}, "net_bonds_gained_by_the_rest": {"Si–Si": 1}, "its_ligands": "It had 1 of its 4 ligands, and took 3 from other atoms.", "atoms_tried": 7, "largest_move_of_the_rest_Å": 1.54}], "from_the_starting_surface": [{"leaves_as": "Si(g)", "its_unpaired_electrons_in_r²SCAN+rVV10": 2, "energy_eV": {"r²SCAN+rVV10": 5.23, "RPBE": 4.85, "rev-vdW-DF2": 5.2, "HSE06": 5.11}, "methods_on_the_sign": "they agree", "bonds_cut": {"Si–Si": 4}, "atoms_tried": 5, "largest_move_of_the_rest_Å": 0.53}]}, "the_modified_layer": {"about": "All in r²SCAN+rVV10, as means over each group. For the surface's own atoms, two numbers are the values before and after the modification. Bonds are judged by distance. A back bond joins two of the starting surface's atoms, other than H and terminal groups, and counts as broken once it's 25% longer or another atom has gone into it. ICOHP (more negative for a stronger covalent bond, and not a bond energy) and the bond order ICOBI come from our DFT code's own, still provisional projection, and compare only between bonds of the same elements. Bader's charges are left out where their basins are in doubt. Löwdin's depend on the projection, and show only trends.", "added_atoms": [{"atoms": "12 H, bonded to 1 Si", "height_over_those_Å": 1.43, "Bader_charge_e": -0.66, "Löwdin_charge_e": -0.04, "H–Si": {"length_Å": 1.493, "ICOHP_eV": -6.06, "ICOBI": 0.94}}], "lowest_and_highest_added_atom_over_the_starting_top_Å": [0.31, 2.2], "mean_distance_to_the_nearest_like_added_atom_Å": {"H": 3.81}, "the_surface's_atoms": [{"atoms": "12 Si, bonded to 1 H of the added atoms", "rise_Å": 0.22, "Bader_charge_e": [0.01, 0.66], "change_of_Löwdin_charge_e": 0.1, "back_bonds_an_atom": {"before": 3.8, "kept": 2.4, "broken": 1.4, "new": {"Si": 0.6}}, "kept_back_bonds": {"to": "Si", "length_Å": [2.394, 2.346], "ICOHP_eV": [-5.07, -5.57], "ICOBI": [0.891, 0.939]}}], "broken_back_bonds_in_the_cell": 10}, "levels_eV": {"about": "The edges are the highest filled and lowest empty levels on the mesh, from the vacuum over the top face. The whole slab's are often states of its untreated back. They are a thin slab's, which may be surface states, and aren't the bulk's ionisation energy or electron affinity.", "edges": {"r²SCAN+rVV10": {"before": {"whole_slab": [-5.07, -4.35]}, "after": {"whole_slab": [-4.88, -3.59]}}, "HSE06": {"before": {"whole_slab": [-5.21, -4.15]}, "after": {"whole_slab": [-5.12, -3.41]}}}, "rise_of_the_vacuum_level_over_the_held_atoms'_potential": {"r²SCAN+rVV10": -0.3, "RPBE": -0.22, "rev-vdW-DF2": -0.22, "HSE06": -0.22}}, "other_structures": {"others_that_r²SCAN+rVV10_relaxed_to_within_0.01_to_0.2_eV_a_cell": 1}, "structure": {"about": "Relaxed in r²SCAN+rVV10, in Cartesian Å, and without its 60 deepest atoms.", "cell": [[13.315, 0.0, 0.0], [-6.657, 11.531, 0.0], [0.0, 0.0, 29.0]], "added": ["H -1.09 1.93 13.93", "H 2.21 3.83 13.93", "H 2.21 0.02 13.93", "H -1.12 5.79 12.05", "H 5.57 1.93 12.05", "H 5.54 9.59 12.05", "H -1.11 9.60 12.04", "H -4.43 7.69 12.04", "H 8.87 0.01 12.04", "H 5.55 5.78 12.04", "H 2.23 7.69 12.04", "H 8.87 3.84 12.04"], "others": ["Si 1.79 3.10 12.71", "Si 1.79 0.75 12.70", "Si -0.25 1.92 12.70", "Si -1.11 5.77 10.55", "Si 5.56 1.92 10.55", "Si 5.55 9.61 10.55", "Si -4.44 7.69 10.54", "Si -1.11 9.61 10.54", "Si 8.88 0.00 10.54", "Si 5.55 5.77 10.54", "Si 2.22 7.69 10.54", "Si 8.88 3.84 10.54", "Si 2.20 3.80 10.52", "Si -1.06 1.92 10.52", "Si 2.19 0.05 10.52", "Si 1.11 5.76 9.79", "Si 4.43 0.01 9.79", "Si -2.21 3.84 9.79", "Si -5.55 9.62 9.79", "Si 11.11 0.01 9.79", "Si 4.43 3.84 9.79", "Si 7.77 5.77 9.78", "Si 1.11 9.61 9.78", "Si 7.77 1.92 9.77", "Si 4.44 7.69 9.77", "Si -2.22 7.69 9.77", "Si 1.11 1.92 9.60"]}, "run_times": ["r²SCAN+rVV10 relaxation of the starting surface in our DFT code, with other functionals' single points (87 atoms): 509 s on 16 vCPUs (AMD EPYC).", "r²SCAN+rVV10 relaxations of a gas in our DFT code, with other functionals' single points, 6 runs (1 to 5 atoms): 29 to 682 s each on 8 vCPUs (AMD EPYC).", "r²SCAN+rVV10 relaxations with the treatment undone, in our DFT code (87 atoms): 296 s on 16 vCPUs (AMD EPYC 9755).", "r²SCAN+rVV10 relaxations of the surfaces that products leave behind, in our DFT code, with other functionals' single points, 3 runs (86 to 97 atoms): 1,273 to 5,463 s each on 16 vCPUs (AMD EPYC, Intel Xeon).", "HSE06 single points in our DFT code, from r²SCAN+rVV10's states, 3 runs (87 to 99 atoms): 39 to 106 s each on one H100.", "basin hopping on the learned potentials PET-MAD-XS and PET-MAD-S (1.6), 2 runs (99 atoms): 1,926 to 2,644 s each on 16 vCPUs (AMD EPYC, Intel Xeon).", "random changes to structures, with no calculation: 7 s on 4 vCPUs (AMD EPYC).", "relaxations with a learned potential, and not DFT, 3 runs (99 atoms): 1 to 22 s each on one shared H100.", "r²SCAN+rVV10 relaxations of a coverage's candidates in our DFT code, with other functionals' single points (99 atoms): 1,547 s on 16 vCPUs (AMD EPYC)."]}